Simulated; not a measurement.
{"formula": "La2AuIn2", "space_group": "C2/m", "property": "optical response and colour of a metal", "method": {"name": "r²SCAN", "program": "dft", "known_error": "In our tests on 21 metals, its reflectance near 633 nm missed the measured one by 4 percentage points in the median, but by 19 to 28 in copper, TiN and AuAl₂, and in an earlier test by 38 in VN."}, "notes": ["The spectrum is that of independent particles, without local fields or spin–orbit coupling. The free electrons' damping isn't calculated, but taken as 0.1 eV. The transitions between bands are smeared by 0.1 eV, and their lifetimes, which would smooth peaks and dips, are left out.", "A reflectance is a flat surface's at normal incidence, and the colour is that of its mirror reflection in daylight. They and ε are means over polarisations. The film is free-standing and has that mean ε, and the sunlight is AM1.5G. The sphere is far smaller than the wavelength, and a value for a range is a mean over photon energy.", "r²SCAN puts the filled d bands of Au too high, so any transitions from them begin too low, in a true metal by some tenths of an eV. r²SCAN misplaces the f levels of La, so the transitions from or to them are unreliable.", "The lowest plasmon is taken as the first energy at which ε₁ rises through zero with an ε₂ under 2, or under 5 if that zero is sharp. The strongest peak of energy loss can lie far higher. Over 8 eV ε₁ often grazes zero, so the plasmon can be many eV wide, and another zero could have counted. Its energy hasn't been tested against measurement."], "structure": {"cell": {"a": 11.443, "b": 4.795, "c": 11.732, "beta": 117.19}, "sites": [["La", "4i", 0.0175, 0, 0.3322], ["La", "4i", 0.1853, 0, 0.1178], ["Au", "4i", 0.2748, 0, 0.6651], ["In", "4i", 0.355, 0, 0.4448], ["In", "4i", 0.4722, 0, 0.1118]], "relaxed_in": "r²SCAN", "starting_structure": "a calculated one from the Alexandria database"}, "values": {"unscreened_plasma_energy_of_free_electrons_eV": 2.38, "least_unscreened_plasma_energy_over_polarisations_eV": 1.69, "polarisation_of_plasmon_and_onset": "in the direction in which the crystal conducts best", "lowest_plasmon_eV": 11.63, "interband_onset_eV": null, "reflectance_percent": {"450 nm": 46, "550 nm": 53, "633 nm": 53, "650 nm": 53}, "permittivity_at_633_nm": {"ε1": -0.1, "ε2": 19}, "interband_ε2": {"0.5 eV": 53, "0.75 eV": 39, "1 eV": 29, "1.25 eV": 23, "1.5 eV": 20, "2 eV": 19, "3 eV": 8.4, "5 eV": 7.5}, "plasmonic_quality_−ε1/ε2_at_633_nm": 0.01, "colour_CIELAB": {"L*": 78, "a*": -2, "b*": 6, "C*": 7}, "sunlight_absorbed_by_an_opaque_piece_percent": 47, "daylight_through_a_10_nm_film_percent": 27, "width_of_hyperbolic_range_eV": 0.0, "absorption_of_a_small_sphere_in_water_um2_per_um3": {"400 to 700 nm": 20, "700 to 1350 nm": 6.2}, "mean_interband_ε2_from_800_to_2500_nm": 31}, "ground_state": {"method": "r²SCAN", "program": "dft", "energy_above_hull_meV_per_atom": 49, "magnetic_order": "none"}, "notes_on_the_results": {"notes": ["The free electrons' plasma energy is 2.38 eV (3.0 along b, 2.2 at 4° from a and 1.7 nearly perpendicular to the ab plane). The plasmon is given for light polarised in the direction in which the crystal conducts best. That polarisation's ε₁ first rises through zero at 1.16 eV, but with an ε₂ of 19 that is too damped to count as a plasmon. The lowest zero that is sharp, or has little loss, is the plasmon at 11.63 eV.", "For light polarised in the direction in which the crystal conducts best, the ε₂ of the transitions between bands is already over 1 at 0.3 eV, the lowest energy that is looked at, so no onset is given. A clear window, in which it stays under 1 just above the plasmon, is looked for only where the plasmon lies under 5 eV.", "At 633 nm, by axis, ε is −3.7 + 20i at 12° from a, 1.3 + 19i along b and 2.1 + 19i at 15° from c. Depending on the polarisation, the reflectance runs from 51 to 57%, a contrast of 6 points.", "The absorption of a small sphere of it in water has no strong, clear peak between 0.5 and 5 eV, but rises to 70 μm² per μm³ by 5 eV. The sphere's plasmon needs ε₁ near −3.5 and a small ε₂.", "From 0.3 eV, the lowest energy that is looked at, to 2.32 eV, ε₁ is negative for one polarisation and positive for another, and that is the widest of several such stretches. But to count as hyperbolic it has to be larger in size than ε₂ in both, and no such range is 0.05 eV wide. Within that stretch it comes nearest at 0.32 eV, where ε is −81 + 87i along b and 29 + 73i at 14° from c."]}, "run_times": {"this_property": ["r²SCAN single point with independent-particle optics (10 atoms, 240 k-points, 120-point k-mesh for the optics, 194 bands, k·p interpolation between the k-points): 64 s on 16 vCPUs (AMD EPYC)."]}}